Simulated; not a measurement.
{"material": "ZrVSi on InAlAs₂(001)", "family": "metallic compounds on III–V and II–VI semiconductors", "design": {"semiconductor": "InAlAs2", "face": "(001)", "contact": "ZrVSi"}, "name": "ZrVSi on InAlAs₂(001)", "semiconductor": "InAlAs2", "semiconductor_face": "(001)", "contact": "ZrVSi", "contact_structure": "relaxed from COD 9008332", "contact_space_group": "P4/nmm", "spin": "none, so any magnetic order is left out", "terminating_element": null, "segregated_element": null, "method": "Periodic cells of alternating semiconductor and contact, each with two interfaces and its own orientation of the contact, which takes the strain. The learned potential PET-MAD chose each cell's endings and arrangement. Our DFT code then relaxed all but the semiconductor's middle in r²SCAN (PAW, 480 eV). A barrier joins r²SCAN's Fermi level to the bulk's HSE06 band edges through the electrostatic potential in that middle, with spin–orbit coupling in the valence edge. It and the interface energy are means of the cell's two interfaces. The interface energy is against the bulk semiconductor and the strained contact, whose strain energy is the learned potential's, at the chemical potentials given, which are in the middle of any range that is left free, and against the pure element for any added atoms. That with no reservoir has each cell at the potentials that favour it least, of those that the two crystals allow with the difference between the two mixed elements held as given. A relaxation has settled once its forces are under 0.12 eV/Å and the next step promises under 0.03 eV, or once they are under 0.35 eV/Å and two steps have gained under 0.03 eV.", "check_against_measurements": {"summary": "This method failed its comparison with measurements on such contacts. Against 47 published barriers of cleanly laid contacts on III–V crystals, nearly all pure metals and two on an antimony-covered face, it was 0.30 eV off (root mean square), and 0.19 eV too low on average. The difference between two contacts on one crystal was 0.22 eV off, which is worse than the 0.17 eV of predicting none, though the difference between two semiconductors under one metal did beat that. These compounds, the ordered alloys and interface energies are unchecked. So these values are this method's, and aren't known to be a real contact's.", "properties": {}}, "notes": ["arsenic's chemical potential is against its layers as r²SCAN relaxed them, which lie much further apart than in grey arsenic", "every interface is clean and at 0 K; the search lets the outer 3 to 4 Å of each crystal mix, which for a reactive metal can take up most or all of the contact, as that may be only 11 Å thick", "the search is short and can miss the lowest arrangement, and the barriers have no image lowering or band bending", "the k-mesh is shifted to leave out the zone's centre, so states at a band's very edge aren't sampled; a negative barrier means that the Fermi level lies in the band, and its size is rough", "VASP supplied the band edges' small steps from the k-mesh to the true extrema, and the spin–orbit shift", "the two mixed elements' chemical potentials differ as the energies of formation of InAs and AlAs do, or as nearly as the contact allows", "InAlAs₂ is an ordered crystal, which stands for the alloy with equal parts"], "caution": "Some of these results are doubtful; see the notes after them.", "electron_barrier_eV": 0.58, "hole_barrier_eV": 0.78, "hse06_band_gap_eV": 1.36, "interface_energy_J_per_m2": -0.58, "interface_energy_with_no_reservoir_J_per_m2": 1.56, "values_are": "means over the cells", "cells_without_a_result": 0, "barrier_standard_error_eV": 0.29, "barrier_standard_error_is": "from the difference between a cell's two interfaces", "chemical_potentials_against_the_elements_eV": {"In": -0.37, "Al": -0.85, "As": -0.37, "Zr": -0.81, "V": -0.81, "Si": -0.81}, "cells": [{"contact_face": "(001)", "contact_strains_percent": [1.0, 1.0], "area_angstrom2": 69.1, "formula": "Al16As38In16Si20V20Zr30", "electron_barrier_eV": 0.58, "hole_barrier_eV": 0.78, "interface_energy_J_per_m2": -0.58, "rough_electron_barriers_at_the_semiconductors_upper_and_lower_faces_from_the_field_in_its_middle_eV": [0.29, 0.88], "k_mesh": [4, 4, 1], "largest_force_eV_per_angstrom": 0.046, "relaxation_settled": true, "thickest_mixed_layer_angstrom": 0.0, "contact_atoms": 70, "contact_atoms_over_3.6_angstrom_from_the_semiconductors": 50, "structure_from_the_learned_potential": {"lattice_angstrom": [[8.311, 0.0, 0.0], [0.0, 8.311, 0.0], [3.332, 1.639, 42.78]], "species": ["Si", "Si", "Si", "Si", "Si", "Zr", "Zr", "Zr", "Zr", "Zr", "Zr", "Zr", "Zr", "Zr", "Zr", "As", "As", "As", "As", "As", "In", "In", "In", "In", "As", "As", "As", "As", "Al", "Al", "Al", "Al", "As", "As", "As", "As", "In", "In", "In", "In", "As", "As", "As", "As", "Al", "Al", "Al", "Al", "As", "As", "As", "As", "In", "In", "In", "In", "As", "As", "As", "As", "Al", "Al", "Al", "Al", "As", "As", "As", "As", "In", "In", "In", "In", "As", "As", "As", "As", "Al", "Al", "Al", "Al", "As", "As", "As", "As", "As", "Zr", "Zr", "Zr", "Zr", "Zr", "Zr", "Zr", "Zr", "Zr", "Zr", "Si", "Si", "Si", "Si", "Si", "V", "V", "V", "V", "V", "V", "V", "V", "V", "V", "Si", "Si", "Si", "Si", "Si", "Zr", "Zr", "Zr", "Zr", "Zr", "Zr", "Zr", "Zr", "Zr", "Zr", "Si", "Si", "Si", "Si", "Si", "V", "V", "V", "V", "V", "V", "V", "V", "V", "V"], "cartesian_positions_angstrom": [[2.906, 6.653, -16.023], [1.234, 1.675, -16.021], [4.56, 3.339, -16.009], [7.89, 4.989, -16.009], [6.226, 8.32, -15.994], [0.409, 7.488, -15.297], [3.731, 0.842, -15.295], [5.404, 5.83, -15.264], [7.046, 2.5, -15.264], [2.07, 4.165, -15.249], [1.236, 1.675, -13.212], [2.905, 6.659, -13.212], [4.554, 3.324, -13.222], [7.897, 5.012, -13.223], [6.228, 8.322, -13.091], [0.42, 7.508, -12.523], [3.722, 0.83, -12.52], [7.067, 2.56, -12.443], [5.384, 5.778, -12.437], [2.069, 4.17, -12.352], [2.16, 6.418, -10.306], [2.013, 1.932, -10.302], [6.25, 1.462, -10.074], [6.22, 6.869, -10.068], [0.06, 6.228, -8.686], [4.107, 2.1, -8.677], [8.32, 2.055, -8.565], [4.153, 6.268, -8.562], [0.032, -0.028, -7.238], [-0.011, 4.167, -7.279], [4.129, 8.35, -7.234], [4.172, 4.162, -7.271], [6.237, 0.001, -5.917], [6.238, 4.156, -5.915], [2.08, 0.0, -5.876], [2.079, 4.156, -5.927], [6.233, 6.233, -4.298], [6.233, 2.078, -4.298], [2.078, 6.233, -4.298], [2.078, 2.078, -4.298], [0.0, 6.233, -2.695], [0.0, 2.078, -2.695], [4.156, 6.233, -2.695], [4.156, 2.078, -2.695], [0.0, 0.0, -1.348], [0.0, 4.156, -1.348], [4.156, 8.311, -1.348], [4.156, 4.156, -1.348], [6.233, 0.0, 0.0], [6.233, 4.156, 0.0], [2.078, 0.0, 0.0], [2.078, 4.156, 0.0], [6.233, 6.233, 1.603], [6.233, 2.078, 1.603], [2.078, 6.233, 1.603], [2.078, 2.078, 1.603], [0.0, 6.233, 3.206], [0.0, 2.078, 3.206], [4.156, 6.233, 3.206], [4.156, 2.078, 3.206], [0.0, 0.0, 4.554], [0.0, 4.156, 4.554], [4.156, 8.311, 4.554], [4.156, 4.156, 4.554], [6.233, -0.007, 5.943], [6.233, 4.151, 5.906], [2.077, -0.005, 5.864], [2.077, 4.15, 5.939], [1.967, 2.021, 7.498], [2.182, 6.28, 7.497], [6.077, 2.094, 7.525], [6.385, 6.205, 7.532], [8.172, 2.298, 9.122], [4.287, 5.991, 9.122], [0.157, 6.46, 9.18], [3.998, 1.833, 9.174], [3.445, 3.96, 10.354], [0.708, 4.324, 10.356], [4.214, 7.994, 10.518], [8.246, 0.297, 10.52], [6.231, -0.017, 12.164], [2.892, 6.688, 12.418], [1.263, 1.587, 12.415], [7.839, 4.95, 12.459], [4.624, 3.326, 12.456], [2.078, 4.139, 13.087], [7.068, 2.465, 13.202], [5.396, 5.811, 13.203], [0.416, 7.421, 13.228], [3.738, 0.854, 13.227], [6.232, -0.016, 15.189], [2.917, 6.644, 15.246], [1.234, 1.636, 15.244], [7.901, 4.955, 15.259], [4.562, 3.325, 15.259], [2.076, 4.139, 15.98], [7.056, 2.468, 15.989], [5.407, 5.811, 15.99], [3.742, 0.821, 16.0], [0.409, 7.457, 16.0], [7.058, 6.634, 17.778], [3.735, 4.974, 17.773], [0.411, 3.305, 17.773], [5.4, 1.644, 17.777], [2.073, -0.017, 17.776], [4.572, 7.468, 17.774], [1.244, 5.796, 17.778], [6.23, 4.14, 17.776], [2.904, 2.484, 17.777], [7.888, 0.812, 17.773], [6.232, -0.016, 19.548], [2.909, 6.633, 19.546], [7.894, 4.969, 19.547], [4.57, 3.31, 19.546], [1.244, 1.645, 19.545], [5.402, 5.804, 20.347], [2.076, 4.141, 20.348], [7.063, 2.478, 20.348], [3.739, 0.817, 20.347], [0.414, 7.464, 20.347], [6.234, -0.014, 22.408], [2.908, 6.634, 22.408], [7.895, 4.973, 22.408], [4.57, 3.31, 22.408], [1.246, 1.648, 22.407], [5.401, 5.803, 23.205], [2.075, 4.141, 23.208], [7.065, 2.48, 23.208], [3.738, 0.815, 23.208], [0.416, 7.465, 23.208], [7.063, 6.634, 24.974], [3.735, 4.972, 24.975], [0.412, 3.31, 24.981], [5.398, 1.648, 24.97], [2.073, -0.016, 24.981], [4.57, 7.46, 24.975], [1.244, 5.804, 24.98], [6.229, 4.147, 24.975], [2.898, 2.479, 24.977], [7.901, 0.818, 24.977]]}, "structure_relaxed_in_r2scan": {"lattice_angstrom": [[8.311, 0.0, 0.0], [0.0, 8.311, 0.0], [3.33, 1.634, 42.812]], "species": ["Si", "Si", "Si", "Si", "Si", "Zr", "Zr", "Zr", "Zr", "Zr", "Zr", "Zr", "Zr", "Zr", "Zr", "As", "As", "As", "As", "As", "In", "In", "In", "In", "As", "As", "As", "As", "Al", "Al", "Al", "Al", "As", "As", "As", "As", "In", "In", "In", "In", "As", "As", "As", "As", "Al", "Al", "Al", "Al", "As", "As", "As", "As", "In", "In", "In", "In", "As", "As", "As", "As", "Al", "Al", "Al", "Al", "As", "As", "As", "As", "In", "In", "In", "In", "As", "As", "As", "As", "Al", "Al", "Al", "Al", "As", "As", "As", "As", "As", "Zr", "Zr", "Zr", "Zr", "Zr", "Zr", "Zr", "Zr", "Zr", "Zr", "Si", "Si", "Si", "Si", "Si", "V", "V", "V", "V", "V", "V", "V", "V", "V", "V", "Si", "Si", "Si", "Si", "Si", "Zr", "Zr", "Zr", "Zr", "Zr", "Zr", "Zr", "Zr", "Zr", "Zr", "Si", "Si", "Si", "Si", "Si", "V", "V", "V", "V", "V", "V", "V", "V", "V", "V"], "cartesian_positions_angstrom": [[2.913, 6.651, -16.049], [1.228, 1.684, -16.05], [4.559, 3.344, -16.057], [7.893, 4.991, -16.057], [6.225, 8.323, -16.035], [0.414, 7.484, -15.318], [3.725, 0.852, -15.318], [5.415, 5.825, -15.27], [7.037, 2.509, -15.27], [2.07, 4.167, -15.254], [1.245, 1.665, -13.222], [2.895, 6.669, -13.218], [4.549, 3.327, -13.255], [7.904, 5.008, -13.253], [6.226, 8.323, -13.125], [0.408, 7.499, -12.518], [3.732, 0.836, -12.516], [7.065, 2.549, -12.442], [5.388, 5.786, -12.443], [2.071, 4.167, -12.377], [2.252, 6.416, -10.31], [1.913, 1.921, -10.312], [6.222, 1.455, -10.091], [6.247, 6.872, -10.09], [0.094, 6.22, -8.697], [4.066, 2.102, -8.694], [8.262, 2.065, -8.52], [4.21, 6.255, -8.518], [0.027, -0.038, -7.242], [-0.016, 4.18, -7.266], [4.132, 8.356, -7.24], [4.176, 4.141, -7.263], [6.235, 0.001, -5.9], [6.236, 4.156, -5.89], [2.079, 0.001, -5.87], [2.079, 4.156, -5.913], [6.233, 6.233, -4.298], [6.233, 2.078, -4.298], [2.078, 6.233, -4.298], [2.078, 2.078, -4.298], [0.0, 6.233, -2.695], [0.0, 2.078, -2.695], [4.156, 6.233, -2.695], [4.156, 2.078, -2.695], [0.0, 0.0, -1.348], [0.0, 4.156, -1.348], [4.156, 8.311, -1.348], [4.156, 4.156, -1.348], [6.233, 0.0, 0.0], [6.233, 4.156, 0.0], [2.078, 0.0, 0.0], [2.078, 4.156, 0.0], [6.233, 6.233, 1.603], [6.233, 2.078, 1.603], [2.078, 6.233, 1.603], [2.078, 2.078, 1.603], [0.0, 6.233, 3.206], [0.0, 2.078, 3.206], [4.156, 6.233, 3.206], [4.156, 2.078, 3.206], [0.0, 0.0, 4.554], [0.0, 4.156, 4.554], [4.156, 8.311, 4.554], [4.156, 4.156, 4.554], [6.234, -0.003, 5.941], [6.234, 4.156, 5.9], [2.077, -0.003, 5.86], [2.077, 4.154, 5.948], [1.971, 2.014, 7.497], [2.182, 6.292, 7.5], [6.085, 2.102, 7.52], [6.378, 6.206, 7.528], [8.179, 2.289, 9.108], [4.282, 6.016, 9.113], [0.147, 6.454, 9.157], [4.01, 1.85, 9.147], [3.449, 3.972, 10.348], [0.709, 4.324, 10.349], [4.231, 8.014, 10.526], [8.222, 0.295, 10.523], [6.233, -0.017, 12.152], [2.896, 6.691, 12.385], [1.26, 1.584, 12.378], [7.853, 4.949, 12.435], [4.613, 3.328, 12.432], [2.077, 4.139, 13.111], [7.063, 2.465, 13.217], [5.401, 5.812, 13.217], [0.437, 7.415, 13.263], [3.719, 0.86, 13.262], [6.233, -0.016, 15.153], [2.918, 6.65, 15.233], [1.234, 1.627, 15.231], [7.898, 4.952, 15.233], [4.567, 3.326, 15.232], [2.076, 4.139, 16.005], [7.056, 2.467, 16.023], [5.408, 5.811, 16.023], [3.752, 0.82, 16.032], [0.401, 7.457, 16.032], [7.056, 6.636, 17.79], [3.739, 4.965, 17.783], [0.415, 3.313, 17.783], [5.408, 1.642, 17.79], [2.077, -0.016, 17.782], [4.576, 7.462, 17.784], [1.239, 5.793, 17.78], [6.232, 4.14, 17.784], [2.914, 2.484, 17.78], [7.887, 0.816, 17.784], [6.232, -0.016, 19.548], [2.905, 6.629, 19.537], [7.894, 4.97, 19.544], [4.57, 3.308, 19.544], [1.248, 1.649, 19.536], [5.401, 5.802, 20.37], [2.077, 4.138, 20.372], [7.063, 2.476, 20.372], [3.737, 0.813, 20.37], [0.415, 7.467, 20.369], [6.23, -0.014, 22.396], [2.906, 6.633, 22.393], [7.895, 4.97, 22.396], [4.571, 3.306, 22.396], [1.246, 1.646, 22.39], [5.401, 5.802, 23.226], [2.075, 4.139, 23.228], [7.066, 2.477, 23.234], [3.735, 0.815, 23.235], [0.415, 7.465, 23.227], [7.065, 6.633, 24.984], [3.737, 4.971, 24.983], [0.422, 3.31, 24.991], [5.401, 1.646, 24.992], [2.068, -0.017, 24.991], [4.578, 7.46, 24.988], [1.246, 5.803, 24.989], [6.223, 4.145, 24.988], [2.898, 2.481, 24.986], [7.901, 0.811, 24.985]]}}], "notes_on_the_results": {"notes": ["in cell 1 the two interfaces together are rich in the semiconductor's anions, as the search could choose among a face's endings and add atoms; a real contact with fewer to draw on could have another barrier", "a negative interface energy may mean that the two crystals gain by reacting, or may come from where a free chemical potential was put in its range. The barrier is that of the arrangements found, and another search could give a different one", "the search could add or remove atoms at the chemical potentials given, as if from a reservoir, and the interface energy includes what that gained; had the two crystals been their only source, with pure elements left over or the alloy's proportions shifted, the same cells would give 1.56 J/m², or less if those elements reacted in turn", "along (001) this ordered alloy is a stack of pure planes, and the search tried only three of each face's four endings, so which parent compound's layer meets the contact, and a surplus of up to a plane, may come from that limit or from only a slight preference"]}, "run_times": ["structure search with the learned potential PET-MAD (140 atoms): 948 s on 16 vCPUs (AMD EPYC).", "r²SCAN relaxation in our DFT code (140 atoms): 294 s on 16 vCPUs (Intel Xeon).", "r²SCAN single point in our DFT code (140 atoms): 1,293 s on 16 vCPUs (AMD EPYC)."]}